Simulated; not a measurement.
{"formula": "SO3", "space_group": "P2_1/c", "property": "Raman spectrum", "method": {"name": "harmonic modes at Γ, from force constants by displacements in r²SCAN+rVV10, and Born charges and Raman tensors by perturbation theory in r²SCAN, with Placzek's formula for a powder's areas at 532 nm and 300 K, off resonance", "program": "The DFT code, with our own scripts for the modes, their symmetries and their areas", "known_error": "In our tests on 40 insulators, half of 110 measured Raman lines were met within 1.4%, and nine in ten within 7%; the line of largest area was the one that is measured strongest in 8 of 10 crystals (whose spectra we took from memory), and no efficiency was set against a measured one."}, "notes": ["Strongest means of largest area. Widths aren't calculated, and a narrow line may stand taller.", "The remaining notes are on the crystal's structure and ground state.", "The gap in r²SCAN+rVV10 is typically 20 to 30% too narrow, by our tests."], "caution": "Some of these results are doubtful; see the notes after them.", "structure": {"cell": {"a": 6.062, "b": 4.03, "c": 8.849, "beta": 109.94}, "sites": [["S", "4e", 0.1807, 0.0239, 0.295], ["O", "4e", 0.0029, 0.2269, 0.6645], ["O", "4e", 0.2868, 0.196, 0.4403], ["O", "4e", 0.2977, 0.6473, 0.7059]], "relaxed_in": "r²SCAN+rVV10", "starting_structure": "a measured one from the Crystallography Open Database"}, "values": {"lines_allowed_by_symmetry": 24, "strongest_line_cm-1": 643, "strongest_line_percent_of_area": 24, "strongest_line_efficiency_1e-9_per_cm_per_sr": 85, "total_efficiency_1e-9_per_cm_per_sr": 360, "lines": [{"frequency_cm-1": 52, "symmetry": "Ag", "area_percent_of_strongest": 1, "kinetic_energy_and_motion": "O 60%, S 40%"}, {"frequency_cm-1": 60, "symmetry": "Bg", "area_percent_of_strongest": "<1", "kinetic_energy_and_motion": "O 60%, S 40%"}, {"frequency_cm-1": 81, "symmetry": "Ag", "area_percent_of_strongest": 4, "kinetic_energy_and_motion": "O 78%, S 22%"}, {"frequency_cm-1": 82, "symmetry": "Bg", "area_percent_of_strongest": "<1", "kinetic_energy_and_motion": "O 59%, S 41%"}, {"frequency_cm-1": 158, "symmetry": "Bg", "area_percent_of_strongest": "<1", "kinetic_energy_and_motion": "O 92%"}, {"frequency_cm-1": 204, "symmetry": "Ag", "area_percent_of_strongest": 7, "kinetic_energy_and_motion": "O 99%"}, {"frequency_cm-1": 238, "symmetry": "Ag", "area_percent_of_strongest": 25, "kinetic_energy_and_motion": "O 96%"}, {"frequency_cm-1": 259, "symmetry": "Bg", "area_percent_of_strongest": 9, "kinetic_energy_and_motion": "O 100%"}, {"frequency_cm-1": 321, "symmetry": "Ag", "area_percent_of_strongest": 13, "kinetic_energy_and_motion": "S 60%, O 40%; stretches S–O"}, {"frequency_cm-1": 324, "symmetry": "Ag", "area_percent_of_strongest": 77, "kinetic_energy_and_motion": "O 77%, S 23%"}, {"frequency_cm-1": 328, "symmetry": "Bg", "area_percent_of_strongest": 35, "kinetic_energy_and_motion": "O 87%"}, {"frequency_cm-1": 442, "symmetry": "Ag", "area_percent_of_strongest": 14, "kinetic_energy_and_motion": "O 73%, S 27%"}, {"frequency_cm-1": 463, "symmetry": "Bg", "area_percent_of_strongest": 2, "kinetic_energy_and_motion": "O 96%"}, {"frequency_cm-1": 542, "symmetry": "Bg", "area_percent_of_strongest": 6, "kinetic_energy_and_motion": "O 77%, S 23%"}, {"frequency_cm-1": 576, "symmetry": "Ag", "area_percent_of_strongest": 11, "kinetic_energy_and_motion": "O 88%"}, {"frequency_cm-1": 585, "symmetry": "Bg", "area_percent_of_strongest": "<1", "kinetic_energy_and_motion": "O 59%, S 41%"}, {"frequency_cm-1": 643, "symmetry": "Ag", "area_percent_of_strongest": 100, "kinetic_energy_and_motion": "O 61%, S 39%"}, {"frequency_cm-1": 671, "symmetry": "Ag", "area_percent_of_strongest": 3, "kinetic_energy_and_motion": "O 99%; stretches S–O"}, {"frequency_cm-1": 784, "symmetry": "Bg", "area_percent_of_strongest": 5, "kinetic_energy_and_motion": "O 77%, S 23%; stretches S–O"}, {"frequency_cm-1": 805, "symmetry": "Bg", "area_percent_of_strongest": 2, "kinetic_energy_and_motion": "O 60%, S 40%; stretches S–O"}, {"frequency_cm-1": 1212, "symmetry": "Bg", "area_percent_of_strongest": 5, "kinetic_energy_and_motion": "O 81%, S 19%; stretches S–O"}, {"frequency_cm-1": 1260, "symmetry": "Ag", "area_percent_of_strongest": 83, "kinetic_energy_and_motion": "O 74%, S 26%; stretches S–O"}, {"frequency_cm-1": 1484, "symmetry": "Ag", "area_percent_of_strongest": 9, "kinetic_energy_and_motion": "O 55%, S 45%; stretches S–O"}, {"frequency_cm-1": 1523, "symmetry": "Bg", "area_percent_of_strongest": 7, "kinetic_energy_and_motion": "O 52%, S 48%; stretches S–O"}], "optical_modes_by_where_symmetry_allows_them": {"Raman": "12Ag + 12Bg", "infrared": "11Au + 10Bu"}, "mean_electronic_permittivity": 2.47}, "ground_state": {"method": "r²SCAN+rVV10", "program": "dft", "energy_above_hull_meV_per_atom": 0, "magnetic_order": "none"}, "notes_on_the_results": {"notes": ["The line at 1260 cm⁻¹ is 83% as strong as the strongest, so a small error could make them change places.", "A separate calculation of its harmonic spectrum, by frozen waves, found no imaginary mode at its own wavevectors.", "The remaining notes are on the crystal's structure and ground state.", "Its volume ends 8% smaller than in the measured structure from which it began. The calculation leaves out thermal and zero-point expansion."]}, "run_times": {"this_property": ["r²SCAN+rVV10 finite-difference Γ-point phonons with their ground state (16 atoms, 50 k-points): 44 s on 16 vCPUs (AMD EPYC).", "r²SCAN DFPT permittivity and Born charges with their ground state (16 atoms, 50 k-points, 50-point k-mesh for the density and further k-points of its own for the field's response): 8 s on 16 vCPUs (AMD EPYC).", "r²SCAN DFPT Raman tensors and χ⁽²⁾ with their ground state (16 atoms, 24 k-points, 60-point k-mesh for the density and further k-points of its own for the field's response): 16 s on 16 vCPUs (AMD EPYC).", "Together these used 18 vCPU-minutes."]}}